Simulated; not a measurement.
{"material": "amorphous SiO₂/largely crystalline HfO₂ with an oxide layer of 50% Mg and 50% V, at 3.6×10¹⁴ cations/cm²", "family": "thinner and thicker dipole layers between amorphous silica and largely crystalline hafnia", "design": {"dopant": "V", "codopant": "Mg", "share": 50, "cations": 4}, "added_cations_1e14_per_cm2": {"Mg": 1.81, "V": 1.81}, "method": "Learned potentials made this structure. NEP89 quenched the two films, and PET-MAD relaxed them, and then, with every mass set to 25 u, melted the middle of the stack at 5000 K, held it at 3200 K for 4.5 ps, cooled it to 1400 K in 9 ps and then to 100 K, and relaxed it. r²SCAN at 500 eV (PAW, Γ point, dipole correction) then relaxed it for up to 12 steps, towards 0.12 eV/Å. Atoms tagged 0 stayed where the potentials put them, and those tagged 2 moved as one body. The undoped stacks' and crystalline oxides' values were calculated beforehand in the DFT code, with the same PAW files. A threshold shift is the vacuum step of a blank, which is the same stack with a layer of HfO₂, less this stack's. The blank's layer has as many cations as this one. What HSE06 adds to the blank is taken from a blank with eight. No cell was tested for whether bonds still join the silica to the hafnia.", "check_against_measurements": "At this dose the method failed its check. With La, Al and Y, mean shifts from the blank were 0.165 V off, where predicting no shift gives 0.166, though the three came out in the measured order. From the stack with no layer, which wasn't the check's zero, they were 0.05 V off. The measured values were interpolated or scaled from other doses, and the other elements and quantities are unchecked at this one. Measured with Mg alone, in other stacks: −0.2 V (Ritzenthaler et al., ICICDT 2015) and −0.5 V (Sato et al., VLSI Symposium 2008), both at unknown doses. No measured shift was compared for V.", "limits": "There is no silicon channel, gate metal or fixed charge, and the layer was put at the interface by hand. The potentials have no explicit long-range electrostatics. PET-MAD's energies favour large dipoles more than r²SCAN's do, so it probably exaggerates differences between layers. The slab's free faces can set its gap. The melt's height is fixed by an assumed volume for each oxide, which the added thickness mostly repeats.", "note": "This is one small glass. Its step scatters from glass to glass by 0.6 to 1.2 V, depending on the layer, so only the mean of many is a prediction. A state's shares are as the DFT code divides it among the atoms, and another division would give other shares.", "zero_of_the_shifts": "The blank only adds HfO₂ to HfO₂, which should shift nothing, yet its vacuum step lies 0.21 ± 0.05 V from that of the stack with no layer, for an unknown cause. So the zero of these shifts is unsure by about that much, and those from the blank were mostly more negative than the measured ones. This layer's mean shift is negative from the blank and positive from the stack with no layer, so the calculation doesn't show which way it moves a threshold.", "threshold_shift_of_all_cells_V": {"mean": -0.188, "standard_error": 0.069, "cells": 125, "mean_from_the_stack_with_no_layer": 0.022}, "r2SCAN": {"vacuum_step_hafnia_less_silica_eV": -1.489, "slab_gap_eV": 2.427, "highest_filled_state_shares": {"Si": 0.03, "O": 0.95, "Hf": 0.01, "Mg": 0.01, "V": 0.0}, "lowest_empty_state_shares": {"Si": 0.0, "O": 0.27, "Hf": 0.04, "Mg": 0.0, "V": 0.69}, "threshold_shift_V": 0.8, "largest_force_left_eV_per_angstrom": 0.081, "dopants": {"Mg": {"effective_coordination_number": 4.22, "oxygen_bond_angstrom": 1.992, "share_of_its_oxygens_on_Si": 0.56, "share_of_its_oxygens_on_Hf": 0.33}, "V": {"effective_coordination_number": 3.87, "oxygen_bond_angstrom": 1.71, "share_of_its_oxygens_on_Si": 0.25, "share_of_its_oxygens_on_Hf": 0.62}}, "Si_O_Si_bridges": 44, "oxygens_on_one_Si": 8, "O_O_bonds": 0}, "structure_from_the_learned_potentials": {"cell_angstrom": [10.5, 10.5, 28.0], "elements": "Si O O O O O O O O O Si O Si O O Si Si Si O O O O Si O O O O O Si O O Si O O O Si Si O O O O O O O O Si O Si O O Si Si Si O Si Si Si Si O O Si O O Si O O O Si O O Si O O O Hf Hf Hf O O Hf Hf O O O O Hf O O O Hf O O Hf O O O Hf O O Hf Hf Hf O Hf O O O O Hf O Hf O O O Hf Hf O O O O Hf O Hf O Hf O O O O Hf O O O O O O O Hf O O O O Hf Hf O Mg O O O O Mg V O V O", "tags": "10111111100010110000100100100100111111000100100010111111100011001100011121121111111122221112121212122121122122222111212221212212122211211121122211111111111", "positions_angstrom": [[6.787, 4.296, 11.617], [1.604, 3.578, 8.728], [9.046, 1.682, 9.583], [2.449, 3.048, 11.175], [7.76, 5.541, 11.956], [8.137, 9.752, 9.992], [9.064, 5.48, 17.949], [5.922, 4.613, 10.272], [5.608, 9.531, 10.727], [5.848, 6.997, 9.091], [1.526, 3.075, 7.195], [8.261, 9.441, 5.464], [9.214, 2.41, 10.996], [1.726, 1.472, 7.13], [9.978, 6.83, 11.827], [0.901, 6.782, 10.975], [8.939, 3.014, 6.11], [4.393, 4.19, 7.137], [9.164, 0.213, 7.587], [5.529, 4.785, 6.079], [3.927, 1.018, 10.528], [5.599, 0.946, 6.293], [9.341, 0.075, 5.969], [7.404, 0.196, 12.391], [7.541, 5.536, 7.648], [2.897, 3.779, 6.532], [4.086, 1.899, 13.033], [0.413, 10.182, 5.708], [8.28, 0.438, 8.908], [1.868, 7.342, 12.147], [4.138, 5.215, 8.37], [7.196, 8.347, 6.096], [10.312, 3.568, 10.761], [7.589, 8.129, 11.893], [0.622, 10.27, 10.381], [0.463, 0.171, 11.986], [1.484, 9.196, 9.54], [5.835, 4.198, 12.896], [1.435, 9.415, 7.948], [3.192, 10.084, 6.059], [8.231, 4.339, 5.407], [9.85, 1.385, 12.075], [5.116, 2.912, 7.833], [6.744, 0.899, 8.622], [8.466, 6.778, 9.76], [7.1, 5.345, 6.089], [7.702, 2.66, 7.134], [7.386, 6.855, 8.592], [3.013, 9.116, 10.102], [7.171, 6.848, 5.408], [1.338, 3.816, 10.295], [4.92, 5.784, 9.72], [3.102, 1.686, 11.764], [7.774, 3.025, 11.413], [4.316, 10.071, 9.904], [8.407, 6.85, 11.364], [7.139, 9.559, 11.267], [1.708, 10.411, 6.691], [7.702, 8.119, 7.626], [9.097, 1.572, 5.318], [4.388, 1.312, 14.516], [4.779, 5.57, 15.6], [4.488, 10.1, 8.288], [6.295, 1.896, 7.431], [0.798, 7.742, 9.712], [1.93, 0.765, 12.349], [5.653, 8.899, 6.114], [4.717, 10.113, 6.679], [10.487, 3.394, 6.621], [1.487, 5.392, 10.518], [3.388, 6.685, 12.488], [4.1, 6.359, 11.016], [4.709, 5.911, 22.681], [1.371, 5.906, 18.957], [2.517, 5.781, 15.229], [6.148, 9.414, 21.155], [6.274, 4.307, 14.802], [4.841, 2.65, 15.411], [0.537, 6.076, 14.759], [7.522, 0.751, 18.58], [2.094, 7.68, 18.325], [3.419, 9.872, 18.11], [8.675, 2.256, 18.194], [3.396, 0.281, 15.178], [2.268, 5.913, 22.63], [0.898, 2.413, 21.15], [9.96, 9.413, 22.681], [5.033, 0.664, 20.864], [7.262, 7.218, 16.989], [4.979, 2.754, 17.465], [8.565, 9.603, 18.098], [10.282, 7.663, 20.867], [5.397, 6.243, 17.42], [5.034, 7.662, 20.868], [9.392, 8.071, 14.996], [10.284, 4.164, 20.865], [9.69, 9.51, 16.388], [2.268, 2.413, 22.623], [5.8, 0.415, 14.454], [8.814, 4.162, 22.258], [6.151, 2.413, 21.16], [7.845, 4.047, 18.566], [9.96, 5.912, 22.681], [8.307, 7.409, 18.568], [3.197, 2.112, 17.963], [5.033, 4.162, 20.867], [2.309, 0.661, 20.668], [4.02, 7.228, 18.388], [0.899, 5.914, 21.155], [2.268, 9.417, 22.628], [3.561, 4.16, 22.256], [7.518, 2.416, 22.637], [7.561, 4.158, 20.674], [5.144, 8.606, 16.415], [2.219, 4.059, 18.442], [9.386, 6.287, 15.877], [7.561, 0.668, 20.674], [0.977, 2.472, 19.032], [7.56, 7.663, 20.673], [4.708, 9.412, 22.679], [3.562, 0.661, 22.253], [7.95, 5.312, 14.954], [6.148, 5.912, 21.157], [6.56, 4.119, 17.0], [3.562, 7.661, 22.257], [7.518, 9.416, 22.628], [6.163, 9.334, 19.013], [2.311, 4.164, 20.669], [1.114, 9.346, 19.078], [8.813, 7.662, 22.257], [9.962, 2.411, 22.678], [10.282, 0.662, 20.863], [3.011, 5.354, 13.342], [1.952, 4.442, 16.533], [4.709, 2.41, 22.682], [5.846, 0.706, 17.298], [2.411, 7.577, 16.243], [1.756, 0.689, 18.369], [7.518, 5.914, 22.63], [4.211, 4.508, 18.149], [6.251, 2.47, 19.074], [2.311, 7.662, 20.673], [0.898, 9.413, 21.153], [8.814, 0.662, 22.258], [3.966, 7.748, 13.526], [0.197, 7.731, 13.536], [8.387, 0.172, 15.317], [0.702, 0.183, 16.781], [10.069, 7.698, 17.441], [7.418, 2.474, 14.319], [3.635, 8.859, 15.054], [5.041, 9.651, 17.695], [0.085, 9.517, 12.968], [7.411, 0.834, 14.075], [6.651, 5.884, 19.069]]}, "structure_after_r2SCAN": {"cell_angstrom": [10.5, 10.5, 28.0], "elements": "Si O O O O O O O O O Si O Si O O Si Si Si O O O O Si O O O O O Si O O Si O O O Si Si O O O O O O O O Si O Si O O Si Si Si O Si Si Si Si O O Si O O Si O O O Si O O Si O O O Hf Hf Hf O O Hf Hf O O O O Hf O O O Hf O O Hf O O O Hf O O Hf Hf Hf O Hf O O O O Hf O Hf O O O Hf Hf O O O O Hf O Hf O Hf O O O O Hf O O O O O O O Hf O O O O Hf Hf O Mg O O O O Mg V O V O", "tags": "10111111100010110000100100100100111111000100100010111111100011001100011121121111111122221112121212122121122122222111212221212212122211211121122211111111111", "positions_angstrom": [[6.826, 4.243, 11.567], [1.604, 3.578, 8.728], [9.082, 1.642, 9.597], [2.543, 3.072, 11.143], [7.794, 5.484, 11.937], [8.128, 9.714, 9.952], [9.156, 5.209, 17.804], [5.977, 4.594, 10.222], [5.595, 9.507, 10.729], [5.848, 6.997, 9.091], [1.526, 3.075, 7.195], [8.261, 9.441, 5.464], [9.257, 2.344, 11.022], [1.726, 1.472, 7.13], [9.987, 6.818, 11.801], [0.899, 6.757, 10.942], [8.939, 3.014, 6.11], [4.393, 4.19, 7.137], [9.164, 0.213, 7.587], [5.529, 4.785, 6.079], [3.916, 1.001, 10.475], [5.599, 0.946, 6.293], [9.341, 0.075, 5.969], [7.457, 0.108, 12.354], [7.541, 5.536, 7.648], [2.897, 3.779, 6.532], [4.157, 1.796, 12.974], [0.413, 10.182, 5.708], [8.28, 0.438, 8.908], [1.89, 7.272, 12.116], [4.138, 5.215, 8.37], [7.196, 8.347, 6.096], [10.384, 3.475, 10.818], [7.561, 8.066, 11.854], [0.625, 10.213, 10.42], [0.5, 0.134, 12.024], [1.489, 9.175, 9.536], [5.859, 4.093, 12.825], [1.435, 9.415, 7.948], [3.192, 10.084, 6.059], [8.231, 4.339, 5.407], [9.838, 1.298, 12.11], [5.116, 2.912, 7.833], [6.744, 0.899, 8.622], [8.482, 6.748, 9.743], [7.1, 5.345, 6.089], [7.702, 2.66, 7.134], [7.386, 6.855, 8.592], [3.016, 9.085, 10.098], [7.171, 6.848, 5.408], [1.375, 3.786, 10.299], [4.951, 5.753, 9.694], [3.136, 1.683, 11.725], [7.817, 2.976, 11.396], [4.311, 10.046, 9.892], [8.413, 6.806, 11.346], [7.137, 9.497, 11.22], [1.708, 10.411, 6.691], [7.702, 8.119, 7.626], [9.097, 1.572, 5.318], [4.422, 1.141, 14.432], [4.846, 5.35, 15.509], [4.488, 10.1, 8.288], [6.295, 1.896, 7.431], [0.807, 7.717, 9.683], [1.933, 0.82, 12.322], [5.653, 8.899, 6.114], [4.717, 10.113, 6.679], [10.487, 3.394, 6.621], [1.466, 5.368, 10.483], [3.388, 6.549, 12.432], [4.111, 6.307, 10.971], [4.855, 5.619, 22.562], [1.504, 5.635, 18.846], [2.612, 5.586, 15.114], [6.294, 9.122, 21.035], [6.34, 4.092, 14.718], [4.902, 2.442, 15.351], [0.634, 5.922, 14.666], [7.622, 0.476, 18.454], [2.225, 7.418, 18.231], [3.524, 9.624, 17.957], [8.762, 1.981, 18.047], [3.408, 0.119, 15.066], [2.413, 5.621, 22.51], [1.043, 2.121, 21.03], [10.106, 9.121, 22.561], [5.179, 0.372, 20.744], [7.341, 6.964, 16.872], [5.075, 2.493, 17.391], [8.682, 9.34, 18.01], [10.428, 7.371, 20.747], [5.504, 5.963, 17.322], [5.18, 7.37, 20.748], [9.41, 7.857, 14.883], [10.429, 3.872, 20.746], [9.763, 9.273, 16.278], [2.413, 2.122, 22.503], [5.822, 0.222, 14.366], [8.959, 3.87, 22.138], [6.296, 2.121, 21.04], [7.958, 3.777, 18.436], [10.106, 5.621, 22.561], [8.39, 7.166, 18.444], [3.288, 1.852, 17.833], [5.179, 3.87, 20.747], [2.455, 0.369, 20.548], [4.18, 7.036, 18.262], [1.044, 5.622, 21.035], [2.413, 9.125, 22.508], [3.707, 3.869, 22.136], [7.664, 2.124, 22.517], [7.707, 3.867, 20.554], [5.242, 8.39, 16.25], [2.312, 3.783, 18.303], [9.463, 6.062, 15.753], [7.707, 0.376, 20.554], [1.079, 2.191, 18.912], [7.706, 7.371, 20.554], [4.854, 9.12, 22.559], [3.707, 0.369, 22.133], [8.028, 5.056, 14.856], [6.293, 5.62, 21.037], [6.638, 3.87, 16.9], [3.708, 7.369, 22.137], [7.664, 9.124, 22.508], [6.297, 9.036, 18.894], [2.457, 3.873, 20.549], [1.241, 9.069, 18.956], [8.958, 7.37, 22.137], [10.107, 2.12, 22.558], [10.428, 0.37, 20.743], [3.008, 5.175, 13.204], [2.064, 4.224, 16.411], [4.854, 2.118, 22.562], [5.923, 0.426, 17.213], [2.487, 7.36, 16.171], [1.856, 0.42, 18.23], [7.664, 5.622, 22.51], [4.301, 4.25, 18.059], [6.373, 2.2, 18.966], [2.456, 7.371, 20.553], [1.044, 9.121, 21.034], [8.96, 0.37, 22.138], [3.961, 7.532, 13.544], [0.294, 7.636, 13.497], [8.394, -0.034, 15.322], [0.793, -0.078, 16.658], [10.137, 7.444, 17.309], [7.45, 2.274, 14.284], [3.645, 8.695, 15.018], [5.148, 9.349, 17.586], [0.213, 9.47, 13.038], [7.446, 0.636, 14.053], [6.774, 5.605, 18.958]]}, "run_times": ["melt and quench of 2 cells with the learned potential PET-MAD, 64 runs (155 atoms): 1,816 to 5,618 s each on 4 vCPUs (AMD EPYC, Intel Xeon).", "r²SCAN relaxation, 128 runs (155 atoms): 90 to 798 s each on 16 vCPUs (AMD EPYC, Intel Xeon).", "HSE06 single point, 4 runs (155 atoms): 434 to 780 s each on 16 vCPUs (AMD EPYC)."]}